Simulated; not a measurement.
{"formula": "La2RhGa5", "space_group": "Cmcm", "property": "orbital make-up of the electronic states", "method": {"name": "r²SCAN, with Löwdin's projections of the states", "program": "our DFT code", "known_error": "In our tests on 61 crystals, our DFT code and VASP agreed within 0.05 eV on a centre and 1 point on a share nine times in ten, but another choice of orbitals often changes a share by 10 to 60% of itself, and typically moves a centre by 0.1 eV, or by 0.3 for an early metal's d and 0.7 for a metal's p."}, "notes": ["Our DFT code projects the states on free atoms' orbitals, made orthogonal by Löwdin's method, and our own script averages over energy, so counts and shares are approximate.", "A shell's centre is the mean energy of the middle 80% of its filled states, over all its element's atoms, and its marks are the means around their 10% and 90% points. Its count includes its share of the bonds, so a formally empty shell has one too.", "Energies are from the Fermi level, and states are counted down to −12 eV, or −17 for La 5d, Ga 4s and Ga 4p. A shell may have gaps between its marks, so its centre is a mean and needn't be a level. Weight in a distant band can pull a mark far out, and the centre too.", "Densities of states are of both spins, and are converged to about 5%, except beside narrow peaks and in dips. Those at the Fermi level are averaged over about 0.1 eV, so beside a steep edge they take in its tail.", "The rest of the states lies in shells that aren't named, such as most elements' outer s, or in no orbital, as between the atoms. Most metals' empty p shells aren't projected on, so their neighbours' counts and shares take in part of that weight.", "The d shell of La is wide enough to take in part of the neighbours' states, so its weight in the filled states and at the Fermi level can be too high.", "The f shell of La is empty in the free atom, so its count is mixed in from other states, and its weight in the filled states and at the Fermi level depends much on the projection."], "values": {"filled_shells": {"La 5d": {"electrons_per_atom": 2.1, "centre_eV": -2.67, "lower_mark_eV": -6.9, "upper_mark_eV": -0.6}, "La 4f": {"electrons_per_atom": 0.2, "centre_eV": -1.62, "lower_mark_eV": -4.3, "upper_mark_eV": -0.3}, "Rh 4d": {"electrons_per_atom": 8.4, "centre_eV": -2.26, "lower_mark_eV": -3.5, "upper_mark_eV": -1.2}, "Ga 4s": {"electrons_per_atom": 1.1, "centre_eV": -6.53, "lower_mark_eV": -9.5, "upper_mark_eV": -2.6}, "Ga 4p": {"electrons_per_atom": 2.0, "centre_eV": -3.17, "lower_mark_eV": -7.7, "upper_mark_eV": -0.8}}, "states_at_the_fermi_level_per_eV_per_atom": 0.33, "mean_states_per_eV_per_atom_in_ranges_from_the_fermi_level": {"−1.5 to 0 eV": 0.48, "−0.3 to 0 eV": 0.32, "0 to 0.3 eV": 0.38, "0 to 1.5 eV": 0.52}, "shares_at_the_fermi_level_percent": {"Ga 4p": 38, "La 5d": 29, "Rh 4d": 13, "Ga 4s": 7, "La 4f": 6, "the rest": 7}, "states_at_the_fermi_level_per_eV_per_atom_of_its_element": {"La 5d": 0.38, "La 4f": 0.084, "Rh 4d": 0.35, "Ga 4s": 0.038, "Ga 4p": 0.2}}, "structure": {"cell": {"a": 4.337, "b": 17.004, "c": 9.085}, "sites": [["La", "4a", 0, 0, 0], ["La", "4c", 0, 0.198, 0.25], ["Rh", "4c", 0, 0.5602, 0.25], ["Ga", "4c", 0, 0.4155, 0.25], ["Ga", "8f", 0, 0.1863, 0.6097], ["Ga", "8f", 0, 0.3559, 0.5219]], "relaxed_in": "r²SCAN", "starting_structure": "a calculated one from the Alexandria database"}, "ground_state": {"method": "r²SCAN", "program": "our DFT code", "energy_above_hull_meV_per_atom": 120, "magnetic_order": "none"}, "notes_on_the_results": {"notes": ["Within 1.5 eV of the Fermi level the density of states, per eV and atom and averaged over about 0.1 eV, is highest (0.83) at +1.45 eV. Within 1.5 eV of the Fermi level it is lowest (0.30) at −0.40 eV."]}, "run_times": {"this_property": ["Our DFT code, r²SCAN single point with density of states (16 atoms, 324 k-points, 2,048-point k-mesh for the density of states): 2.8 min on 16 vCPUs (Intel Xeon)."]}}